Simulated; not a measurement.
{"formula": "CoRh2", "space_group": "P-3m1", "property": "magnetic ground state among collinear orders", "method": {"name": "r²SCAN", "program": "dft", "known_error": "On metals of V to Ni other than oxides and halides in our tests, it told rightly whether a magnet has a net moment or is an antiferromagnet in 82 of 96, made strong magnets' net moments 14% too large on average, and gave moments to 13 of 22 that have no magnetic order. Its competing phases and elements may have used any of our builds. Put on one zero, their energies agreed within 0.13 meV per atom in nine of ten, but about one magnetic run in fifty ended in another state."}, "notes": ["The moments are spins alone, and a site's is that within a sphere whose radius is about 0.4 of its atom's shortest bond.", "r²SCAN puts the magnetic metals Cr, Fe and Co too low in energy beside many of their compounds, so one that has been made can seem unstable, most of all where that element is among its competing phases.", "Plain r²SCAN's moments in the antiferromagnetic metals that we tested were about right where the measured ones are large, but 1 to 2 μB too high where those are about 2 μB or less. Plain r²SCAN also gives moments, small or large, to many metals that have no magnetic order."], "caution": "Some of these results are doubtful; see the notes after them.", "structure": {"cell": {"a": 2.651, "c": 6.399}, "sites": [["Co", "1a", 0, 0, 0], ["Rh", "2d", "1/3", "2/3", 0.3214]], "relaxed_in": "r²SCAN", "starting_structure": "a calculated one from the Alexandria database"}, "values": {"magnetic_order": "antiferromagnetic", "kind_of_order_is_decided_in_this_method": true, "net_moment_μB_per_formula_unit": 0.0, "site_moments_μB": {"Co": [2.18, -2.18], "Rh": [0.41, -0.41]}, "list_of_orders": [{"order": "the ground state's order (spins opposed in none of the Co–Co pairs at 2.65 Å, none at 4.59 Å and all at 6.43 Å)", "energy_meV_per_magnetic_atom": -41}, {"order": "spins opposed in none of the Co–Co pairs at 2.65 Å, none at 4.59 Å and half at 6.43 Å", "energy_meV_per_magnetic_atom": -24}, {"order": "parallel spins", "energy_meV_per_magnetic_atom": 0}, {"order": "spins opposed in 1/3 of the Co–Co pairs at 2.65 Å, 2/3 at 4.59 Å and none at 6.43 Å", "energy_meV_per_magnetic_atom": 98}]}, "ground_state": {"method": "r²SCAN", "program": "dft", "energy_above_hull_meV_per_atom": 55}, "notes_on_the_results": {"notes": ["By their coarse meshes of k-points, the list's energies can be several meV off.", "Spins are parallel out to 5.30 Å, and opposed in all of the Co–Co pairs at 6.40 Å and in all at 6.93 Å. The spins form alternating (001) layers, 6.4 Å apart.", "This is the lowest state found from ten collinear starts. The list's distances and energies, per Co, are from rougher runs with fewer k-points, on the structure relaxed from parallel spins. With the two compared states relaxed and with the full k-points, this state lies 39 meV per Co below parallel spins. The list leaves out further states, from +184 up."]}}